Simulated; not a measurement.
{"formula": "TmZn", "space_group": "Pm-3m", "property": "the elastic constants, and the bulk, shear and Young's moduli", "method": {"name": "small strains, starting from the crystal as relaxed in r²SCAN", "program": "VASP 6.6.1", "run_in": "r²SCAN", "as_run": ["VASP strained the relaxed crystal, in r²SCAN."], "in_general": "The cell is strained slightly along each independent direction, its atoms are relaxed, and the elastic constants are read from the stresses, in the ground state's own method and magnetic order. The moduli are Hill's means for a dense polycrystal at 0 K. They say how a perfect crystal gives at first, and nothing of when it yields or breaks. Our DFT code, VASP or ABINIT gives the forces and stresses, and our own scripts fit the constants to them. Outside our DFT code they also relax the atoms, and they correct VASP's stress for its cutoff.", "caveats": ["Our PAW files hold the 4f electrons of Tm in the core, as those of a trivalent ion, so its 4f moments and levels are left out unless a method treats that shell by name."]}, "notes": ["VASP strained the relaxed crystal, in r²SCAN."], "values": {"bulk_modulus_in_GPa": 72, "shear_modulus_in_GPa": 41, "Young's_modulus_in_GPa": 104}, "structure": {"cell": {"a": 3.491}, "sites": [["Tm", "1a", 0, 0, 0], ["Zn", "1b", 0.5, 0.5, 0.5]], "relaxed_in": "r²SCAN", "starting_structure": "a measured one from the Crystallography Open Database"}, "notes_on_the_results": {"notes": ["Elastic constants in GPa (atoms relaxed under strains of about 2%): C₁₁ = 107, C₁₂ = 54.6, C₄₄ = 56.5.", "A polycrystal, by Hill's mean: bulk modulus 72.1 GPa, shear modulus 41.5 GPa, Young's modulus 104 GPa, Poisson's ratio 0.26."]}, "run_times": {"this_calculation": ["The learned potential PET-OMat, finite-difference Hessian to precondition DFT's relaxation, 2 runs (2 atoms): 1 s each on 4 vCPUs (Intel Xeon).", "VASP, r²SCAN relaxation in a fixed cell for the elastic constants, 2 runs (2 atoms, 23×23×23 k-mesh, 1 step): 3.7 to 5.4 min each on 16 vCPUs (AMD EPYC).", "Together these used 2.4 vCPU-hours."]}}